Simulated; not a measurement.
{"formula": "NaCo(SO4)F·2H2O", "space_group": "P2_1/m", "property": "phonon spectrum", "method": {"name": "harmonic phonons by finite displacements in r²SCAN+U", "program": "The DFT code for the forces and phonopy 4.13 for the interpolation, with our own scripts for the force constants and sums", "known_error": "In our tests of r²SCAN on magnetic insulators, mostly with a U, the highest optical frequency at Γ, without any longitudinal shift, was typically 1% from the measured one and at worst 35% (17 crystals), and the entropy, which lacks the spins' part, up to 22% too low (4)."}, "notes": ["The force constants are from frozen waves at 8 distinct wavevectors, on a superlattice that is at least 11 Å across.", "The LO–TO splitting is from Born charges and ε∞ found by perturbation theory with PBEsol+U, on the crystal as relaxed in PBEsol+U, with a U of 3.32 eV on Co, so the longitudinal modes and the highest frequency are less sure than the rest.", "The optical frequencies at Γ are without the shift of the longitudinal modes.", "The sums over the modes are given whether or not the crystal survives to each temperature, and leave out anharmonicity, thermal expansion and the spins' part.", "An instability between the calculated wavevectors could be missed, as could a weak one to a uniform strain.", "The Debye temperature is that of a Debye spectrum with the same mean frequency, and can lie far from the usual one, which rests on the sound waves.", "The dispersion's lines are in the reciprocal axes of the conventional cell, and run from Γ up to the wave that doubles the primitive cell. A point with * is interpolated, which is least sure for the lowest branches, and can make a real mode imaginary. At ζ = 0 the longitudinal modes have their shift for that direction.", "Wavevectors q are in the reciprocal axes of the conventional cell.", "The remaining notes are on the crystal's structure and ground state.", "In our tests on oxides, the gap in r²SCAN with a U missed measured ones by 0.5 eV on average, and was about as often too wide as too narrow.", "r²SCAN+U can choose the wrong magnetic order, or give one to a crystal that really has none."], "structure": {"cell": {"a": 5.695, "b": 7.279, "c": 7.184, "beta": 113.67}, "sites": [["Na", "2e", 0.3763, 0.25, 0.805], ["Co", "2a", 0, 0, 0], ["H", "4f", 0.2974, 0.5904, 0.3777], ["H", "4f", 0.4244, 0.0715, 0.3065], ["S", "2e", 0.8522, 0.25, 0.3058], ["O", "2e", 0.1159, 0.25, 0.4557], ["O", "2e", 0.6688, 0.25, 0.4093], ["O", "4f", 0.2067, 0.5838, 0.8266], ["O", "4f", 0.3319, 0.5449, 0.2634], ["F", "2e", 0.1423, 0.25, 0.9887]], "relaxed_in": "r²SCAN+U (U = 2.3 eV on Co)", "starting_structure": "a measured one, of the deuterated compound, from the Crystallography Open Database"}, "values": {"has_imaginary_modes": false, "highest_frequency_cm-1": 3639, "optical_frequencies_at_gamma_cm-1": [58, 66, 89, 97, 111, 117, 120, 123, 128, 132, 138, 142, 150, 156, 162, 177, 188, 192, 193, 197, 204, 209, 228, 239, 243, 248, 250, 262, 271, 285, 296, 301, 332, 363, 367, 377, 389, 426, 446, 453, 458, 461, 468, 504, 511, 593, 593, 601, 602, 615, 639, 664, 670, 698, 701, 743, 749, 773, 792, 830, 880, 965, 967, 1031, 1048, 1062, 1097, 1202, 1209, 1600, 1642, 1676, 1710, 3437, 3444, 3463, 3476, 3522, 3524, 3545, 3598], "highest_longitudinal_frequency_at_gamma_cm-1": 3639, "frequencies_at_zone_boundary_cm-1": {"q = (1/2, 0, 0)": [45, 51, 60, 89, 93, 99, 100, 106, 107, 109, 116, 119, 126, 140, 150, 158, 162, 169, 172, 180, 182, 206, 213, 214, 224, 230, 232, 242, 250, 254, 264, 268, 277, 284, 313, 315, 357, 363, 388, 403, 428, 447, 449, 450, 458, 461, 517, 532, 593, 595, 596, 615, 619, 624, 666, 675, 706, 711, 747, 778, 794, 807, 823, 873, 969, 971, 1047, 1055, 1075, 1076, 1209, 1236, 1600, 1641, 1676, 1710, 3438, 3442, 3475, 3477, 3520, 3525, 3547, 3602], "q = (1/2, 0, 1/2)": [47, 56, 71, 72, 86, 90, 96, 105, 109, 117, 118, 128, 133, 139, 142, 145, 154, 154, 178, 185, 189, 194, 209, 220, 220, 222, 225, 238, 242, 261, 261, 265, 283, 296, 318, 335, 358, 365, 377, 391, 432, 447, 450, 454, 458, 459, 520, 528, 592, 596, 597, 611, 619, 623, 665, 680, 701, 715, 739, 772, 782, 798, 830, 876, 967, 971, 1041, 1069, 1080, 1098, 1210, 1217, 1600, 1641, 1676, 1712, 3437, 3443, 3461, 3481, 3521, 3524, 3558, 3606], "q = (0, 1/2, 0)": [48, 48, 70, 70, 78, 78, 101, 101, 116, 116, 131, 131, 138, 138, 152, 152, 160, 160, 168, 168, 196, 196, 222, 222, 227, 227, 235, 235, 247, 247, 262, 262, 289, 289, 319, 319, 357, 357, 383, 383, 441, 441, 457, 457, 471, 471, 543, 543, 597, 597, 600, 600, 622, 622, 655, 655, 729, 729, 738, 738, 779, 779, 856, 856, 966, 966, 1038, 1038, 1111, 1111, 1205, 1205, 1622, 1622, 1694, 1694, 3453, 3453, 3463, 3463, 3527, 3527, 3581, 3581], "q = (0, 0, 1/2)": [51, 55, 59, 66, 73, 89, 97, 99, 105, 117, 121, 124, 131, 135, 153, 164, 170, 175, 178, 182, 193, 202, 205, 205, 224, 227, 236, 244, 252, 260, 271, 274, 287, 295, 302, 314, 340, 363, 388, 408, 430, 452, 454, 454, 461, 463, 504, 510, 590, 595, 600, 608, 612, 641, 668, 673, 698, 702, 750, 750, 794, 814, 823, 860, 964, 968, 1058, 1059, 1068, 1087, 1205, 1226, 1600, 1650, 1676, 1710, 3439, 3442, 3473, 3477, 3520, 3524, 3548, 3613], "q = (1/2, 1/2, 1/2)": [66, 66, 81, 81, 91, 91, 106, 106, 112, 112, 122, 122, 131, 131, 140, 140, 163, 163, 178, 178, 195, 195, 208, 208, 224, 224, 234, 234, 250, 250, 268, 268, 278, 278, 324, 324, 358, 358, 383, 383, 444, 444, 454, 454, 473, 473, 514, 514, 588, 588, 601, 601, 643, 643, 650, 650, 729, 729, 742, 742, 782, 782, 860, 860, 968, 968, 1056, 1056, 1087, 1087, 1212, 1212, 1620, 1620, 1696, 1696, 3447, 3447, 3466, 3466, 3524, 3524, 3580, 3580], "q = (0, 1/2, 1/2)": [69, 69, 70, 70, 79, 79, 92, 92, 113, 113, 120, 120, 136, 136, 155, 155, 173, 173, 187, 187, 203, 203, 214, 214, 234, 234, 237, 237, 245, 245, 265, 265, 283, 283, 309, 309, 345, 345, 395, 395, 443, 443, 454, 454, 463, 463, 540, 540, 591, 591, 602, 602, 622, 622, 656, 656, 731, 731, 736, 736, 792, 792, 843, 843, 965, 965, 1045, 1045, 1091, 1091, 1213, 1213, 1624, 1624, 1694, 1694, 3450, 3450, 3464, 3464, 3523, 3523, 3583, 3583], "q = (1/2, 1/2, 0)": [71, 71, 79, 79, 90, 90, 97, 97, 115, 115, 123, 123, 127, 127, 144, 144, 165, 165, 195, 195, 198, 198, 218, 218, 226, 226, 233, 233, 250, 250, 264, 264, 276, 276, 317, 317, 348, 348, 391, 391, 444, 444, 453, 453, 476, 476, 515, 515, 589, 589, 601, 601, 639, 639, 654, 654, 729, 729, 748, 748, 794, 794, 848, 848, 968, 968, 1044, 1044, 1085, 1085, 1220, 1220, 1620, 1620, 1695, 1695, 3448, 3448, 3467, 3467, 3523, 3523, 3576, 3576]}, "dispersion_cm-1": {"(ζ, 0, 0)": {"ζ = 0": [0, 0, 0, 58, 66, 89, 97, 111, 117, 120, 126, 128, 138, 142, 142, 151, 156, 165, 181, 188, 193, 197, 204, 208, 209, 230, 239, 243, 248, 250, 262, 271, 291, 300, 301, 332, 366, 367, 377, 401, 426, 446, 453, 459, 461, 468, 504, 511, 593, 599, 601, 615, 622, 639, 664, 670, 698, 701, 743, 749, 792, 830, 833, 889, 967, 969, 1045, 1048, 1062, 1097, 1202, 1236, 1600, 1642, 1676, 1709, 3437, 3444, 3476, 3480, 3522, 3524, 3545, 3610], "ζ = 1/4*": [34, 45, 52, 71, 78, 92, 95, 106, 111, 115, 121, 127, 134, 136, 150, 152, 156, 168, 175, 185, 191, 203, 206, 210, 220, 222, 237, 244, 253, 258, 261, 265, 279, 293, 310, 324, 362, 364, 383, 402, 427, 446, 451, 454, 458, 465, 510, 521, 595, 598, 605, 608, 620, 632, 667, 670, 702, 707, 745, 758, 798, 818, 827, 882, 967, 970, 1046, 1052, 1065, 1090, 1206, 1236, 1600, 1642, 1676, 1710, 3437, 3444, 3475, 3479, 3521, 3525, 3546, 3606], "ζ = 1/2": [45, 51, 60, 89, 93, 99, 100, 106, 107, 109, 116, 119, 126, 140, 150, 158, 162, 169, 172, 180, 182, 206, 213, 214, 224, 230, 232, 242, 250, 254, 264, 268, 277, 284, 313, 315, 357, 363, 388, 403, 428, 447, 449, 450, 458, 461, 517, 532, 593, 595, 596, 615, 619, 624, 666, 675, 706, 711, 747, 778, 794, 807, 823, 873, 969, 971, 1047, 1055, 1075, 1076, 1209, 1236, 1600, 1641, 1676, 1710, 3438, 3442, 3475, 3477, 3520, 3525, 3547, 3602]}, "(0, ζ, 0)": {"ζ = 0": [0, 0, 0, 58, 70, 97, 102, 111, 117, 120, 123, 128, 131, 139, 142, 151, 162, 169, 177, 188, 192, 196, 197, 204, 209, 228, 243, 247, 248, 250, 262, 285, 286, 296, 301, 332, 363, 367, 379, 389, 426, 446, 458, 458, 468, 469, 511, 558, 593, 593, 601, 602, 615, 639, 664, 670, 698, 722, 743, 749, 773, 792, 830, 880, 965, 967, 1031, 1048, 1097, 1116, 1202, 1209, 1603, 1642, 1676, 1709, 3444, 3452, 3463, 3476, 3522, 3545, 3552, 3598], "ζ = 1/4*": [23, 37, 59, 64, 70, 85, 107, 109, 111, 118, 127, 128, 131, 138, 150, 153, 159, 161, 170, 184, 187, 205, 207, 210, 218, 228, 238, 245, 249, 249, 255, 278, 287, 293, 306, 330, 358, 363, 380, 387, 433, 444, 456, 459, 470, 470, 522, 555, 594, 597, 601, 603, 611, 638, 658, 660, 711, 727, 743, 743, 774, 787, 838, 873, 965, 966, 1033, 1045, 1102, 1115, 1203, 1208, 1608, 1636, 1682, 1705, 3448, 3453, 3462, 3471, 3523, 3535, 3565, 3593], "ζ = 1/2": [48, 48, 70, 70, 78, 78, 101, 101, 116, 116, 131, 131, 138, 138, 152, 152, 160, 160, 168, 168, 196, 196, 222, 222, 227, 227, 235, 235, 247, 247, 262, 262, 289, 289, 319, 319, 357, 357, 383, 383, 441, 441, 457, 457, 471, 471, 543, 543, 597, 597, 600, 600, 622, 622, 655, 655, 729, 729, 738, 738, 779, 779, 856, 856, 966, 966, 1038, 1038, 1111, 1111, 1205, 1205, 1622, 1622, 1694, 1694, 3453, 3453, 3463, 3463, 3527, 3527, 3581, 3581]}, "(0, 0, ζ)": {"ζ = 0": [0, 0, 0, 58, 66, 89, 97, 111, 117, 120, 123, 128, 133, 138, 142, 151, 156, 169, 183, 188, 193, 197, 200, 204, 209, 228, 239, 243, 248, 262, 267, 271, 296, 301, 312, 332, 365, 367, 377, 395, 426, 446, 453, 460, 461, 468, 504, 511, 593, 593, 601, 605, 615, 639, 664, 675, 698, 701, 743, 749, 792, 799, 830, 880, 966, 967, 1048, 1061, 1062, 1097, 1202, 1229, 1600, 1648, 1676, 1709, 3437, 3444, 3476, 3479, 3522, 3524, 3545, 3616], "ζ = 1/4*": [33, 34, 52, 61, 73, 89, 93, 106, 111, 117, 118, 124, 133, 135, 151, 159, 160, 174, 180, 187, 192, 201, 201, 206, 215, 227, 236, 246, 250, 265, 265, 268, 294, 298, 307, 323, 352, 364, 384, 403, 428, 449, 454, 458, 461, 466, 504, 511, 591, 595, 600, 607, 614, 640, 666, 674, 698, 702, 746, 749, 795, 802, 826, 872, 964, 968, 1052, 1061, 1064, 1093, 1203, 1228, 1600, 1649, 1676, 1710, 3438, 3443, 3475, 3478, 3521, 3524, 3547, 3614], "ζ = 1/2": [51, 55, 59, 66, 73, 89, 97, 99, 105, 117, 121, 124, 131, 135, 153, 164, 170, 175, 178, 182, 193, 202, 205, 205, 224, 227, 236, 244, 252, 260, 271, 274, 287, 295, 302, 314, 340, 363, 388, 408, 430, 452, 454, 454, 461, 463, 504, 510, 590, 595, 600, 608, 612, 641, 668, 673, 698, 702, 750, 750, 794, 814, 823, 860, 964, 968, 1058, 1059, 1068, 1087, 1205, 1226, 1600, 1650, 1676, 1710, 3439, 3442, 3473, 3477, 3520, 3524, 3548, 3613]}}, "density_of_states": {"bin_width_cm-1": 200, "percent_of_modes": [26, 22, 13, 13, 5, 5, 2, 0, 5, 0, 0, 0, 0, 0, 0, 0, 0, 9, 1]}, "mean_frequency_cm-1": 787, "mean_frequency_by_element_cm-1": {"Na": 163, "Co": 210, "H": 1709, "S": 674, "O": 474, "F": 284}, "debye_temperature_of_the_mean_frequency_K": 1509, "widest_gap_cm-1": 1725, "branch_groups": [{"branches": 40, "range_cm-1": [0, 408], "kinetic_energy_percent": {"O": 52, "Na": 15, "Co": 14, "F": 11}}, {"branches": 6, "range_cm-1": [426, 477], "kinetic_energy_percent": {"O": 64, "F": 26}}, {"branches": 2, "range_cm-1": [504, 558], "kinetic_energy_percent": {"H": 72, "O": 21}}, {"branches": 6, "range_cm-1": [586, 643], "kinetic_energy_percent": {"O": 64, "S": 18, "H": 17}}, {"branches": 2, "range_cm-1": [650, 682], "kinetic_energy_percent": {"H": 65, "O": 29}}, {"branches": 8, "range_cm-1": [697, 889], "kinetic_energy_percent": {"H": 89}}, {"branches": 2, "range_cm-1": [964, 971], "kinetic_energy_percent": {"O": 95}}, {"branches": 4, "range_cm-1": [1031, 1116], "kinetic_energy_percent": {"O": 54, "S": 43}}, {"branches": 2, "range_cm-1": [1202, 1240], "kinetic_energy_percent": {"O": 56, "S": 43}}, {"branches": 2, "range_cm-1": [1600, 1650], "kinetic_energy_percent": {"H": 94}}, {"branches": 2, "range_cm-1": [1676, 1712], "kinetic_energy_percent": {"H": 94}}, {"branches": 2, "range_cm-1": [3437, 3453], "kinetic_energy_percent": {"H": 95}}, {"branches": 2, "range_cm-1": [3461, 3489], "kinetic_energy_percent": {"H": 95}}, {"branches": 4, "range_cm-1": [3520, 3639], "kinetic_energy_percent": {"H": 93}}], "zero_point_energy_meV_per_atom": 146.3, "vibrational_free_energy_meV_per_atom": {"50 K": 146, "100 K": 145, "200 K": 136, "298 K": 122, "600 K": 51, "1000 K": -90}, "vibrational_entropy_J_per_K_mol_atoms": {"50 K": 1.4, "100 K": 4.7, "200 K": 11.1, "298 K": 16.4, "600 K": 28.5, "1000 K": 38.9}, "isochoric_heat_capacity_J_per_K_mol_atoms": {"50 K": 2.9, "100 K": 6.8, "200 K": 11.8, "298 K": 14.9, "600 K": 19.3, "1000 K": 21.5}, "isochoric_specific_heat_at_298_K_J_per_g_K": 0.893, "mean_on_site_force_constant_N_per_m": {"Na": 45, "Co": 209, "H": 269, "S": 1217, "O": 430, "F": 112}, "rms_displacement_along_one_axis_at_298_K_Å": {"Na": 0.158, "Co": 0.095, "H": 0.177, "S": 0.097, "O": 0.132, "F": 0.119}, "rms_displacement_along_one_axis_at_0_K_Å": {"Na": 0.076, "Co": 0.044, "H": 0.139, "S": 0.045, "O": 0.068, "F": 0.065}, "rms_displacement_by_axis_at_298_K_Å": {"Na": {"a": 0.123, "b": 0.195, "c": 0.129}, "Co": {"a": 0.098, "b": 0.088, "c": 0.094}, "H": {"a": 0.189, "b": 0.179, "c": 0.165}, "S": {"a": 0.094, "b": 0.101, "c": 0.085}, "O": {"a": 0.121, "b": 0.14, "c": 0.123}, "F": {"a": 0.116, "b": 0.089, "c": 0.129}}}, "ground_state": {"method": "r²SCAN+U", "program": "dft", "energy_above_hull_meV_per_atom": 0, "magnetic_order": "antiferromagnetic"}, "notes_on_the_results": {"notes": ["The zone's boundary is listed only where a wave doubles the cell. The softest mode there has 63% of its kinetic energy on O and 35% on Na.", "The forces are those of its calculated antiferromagnetic order at 0 K."]}, "run_times": {"this_property": ["r²SCAN+U single point, 214 runs (spin-polarised): from 24 s (56 atoms, 24 k-points) to 89 s (112 atoms, 12 k-points) on 16 vCPUs, summing to 3.1 h.", "PBEsol+U single point, 3 runs (56 atoms, spin-polarised): from 13 s (24 k-points) to 25 s (80 k-points) on 16 vCPUs (AMD EPYC), summing to 56 s.", "PBEsol+U search for the lowest filling of the orbitals (56 atoms, 6 k-points, spin-polarised, light settings): 5.7 min on 4 vCPUs (AMD EPYC).", "PBEsol+U relaxation (56 atoms, 24 k-points, spin-polarised, 8 steps): 26 s on 16 vCPUs (AMD EPYC).", "PBEsol+U single point with band energies, 2 runs (56 atoms, 80 k-points, spin-polarised): 44 s (bands at 40 k-points) and 58 s (bands at 69 k-points) on 16 vCPUs (AMD EPYC).", "PBEsol+U DFPT permittivity and Born charges with their ground state (56 atoms, 24 k-points, further k-points of its own for the field's response, spin-polarised): 3.6 min on 16 vCPUs (AMD EPYC).", "phonopy, phonon spectrum and thermal properties from given force constants (28 atoms): 9 s on 4 vCPUs (AMD EPYC).", "phonopy, phonon density of states from given force constants (28 atoms): 4 s on 4 vCPUs (AMD EPYC).", "phonopy, phonon dispersion from given force constants (28 atoms): 2 s on 4 vCPUs (AMD EPYC).", "Together these used 52 vCPU-hours."]}}